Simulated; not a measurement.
{"formula": "Mg2ScCr3S8", "space_group": "R-3m", "property": "surface energy and band edges", "of": {"face": "(0 0 0 1)", "termination": "half a plane of Sc, with Mg at 0.75 Å beneath it as cut"}, "method": {"name": "r²SCAN on a slab, with HSE06 for the band edges that are marked so", "program": "dft", "known_error": "Magnets with a gap are untested, and on ten faces of other crystals ionisation energies were on average 0.8 eV too low in r²SCAN and 0.4 eV off in HSE06, and up to 1.7 and 1.1 too low."}, "notes": ["The slab was started in the crystal's magnetic order, and no other was tried at the face.", "The band edges are the crystal's own, and leave out the face's states in the gap.", "The moments are sizes, for each element's outermost atoms, however deep those lie. Each is within a sphere whose radius is about 0.4 of its atom's shortest bond, so a change in that bond at the face changes the value by that alone.", "The cut leaves half of one plane on each side, and a face that ends in a whole plane can have very different values.", "The cut breaks 6.5 Sc–S (2.55 Å) and 4.4 Mg–S (2.47 Å) bonds per nm², for the two new faces together.", "The slab's atoms weren't shaken in DFT, so any distortion that orders the orbitals at the face may have been missed. In our tests with a U on six faces whose ions have a choice of orbitals, shaking lowered two surface energies, by 12 and 23%.", "The slab is bare and stoichiometric. A learned potential (PET-OMat) chose its cut and starting positions, from which r²SCAN relaxed it, with its middle held. A reconstruction may have been missed.", "The remaining notes are on the crystal's structure and ground state.", "r²SCAN can choose the wrong magnetic order, or give one to a crystal that really has none."], "caution": "Some of these results are doubtful; see the notes after them.", "structure": {"cell": {"a": 7.28, "c": 17.864}, "sites": [["Mg", "6c", 0, 0, 0.3756], ["Sc", "3a", 0, 0, 0], ["Cr", "9d", 0.5, 0, 0.5], ["S", "6c", 0, 0, 0.2374], ["S", "18h", 0.1549, 0.8451, 0.0919]], "relaxed_in": "r²SCAN", "starting_structure": "a calculated one from the Materials Project", "slab": {"atoms": 112, "thickness_A": 23.8, "surface_cell": {"a": 7.28, "b": 12.61, "gamma": 90.0}}}, "values": {"surface_energy_J_per_m2": 0.99, "ionisation_energy_eV": 5.48, "electron_affinity_eV": 3.61, "ionisation_energy_hse06_eV": 5.85, "electron_affinity_hse06_eV": 3.22, "gap_at_face_eV": 0.84, "filled_surface_states_above_valence_top_eV": 1.03, "tensile_surface_stress_averaged_over_directions_N_per_m": 0.7, "outer_atoms_move_out_from_slab_middle_A": {"Sc": -0.41}, "moment_within_spheres_of_topmost_atoms_μB": {"Cr": 2.77}, "their_moment_within_spheres_in_the_crystal_μB": {"Cr": 2.79}}, "ground_state": {"method": "r²SCAN", "program": "dft", "energy_above_hull_meV_per_atom": 21, "magnetic_order": "antiferromagnetic"}, "notes_on_the_results": {"notes": ["Relaxing moves Mg atoms by up to 1.6 Å, so the values are of a face that has rearranged, and may no longer end as it was cut.", "The surface stress isn't converged with thickness: a thinner slab gives 0.3 N/m.", "The remaining notes are on the crystal's structure and ground state.", "Without a U, the gap in r²SCAN of a compound with moments on an open d shell can be several times too narrow."]}, "run_times": {"this_property": ["The learned potential PET-OMat, first guess at the structure, which DFT may not use (28 atoms): 11 s on 4 vCPUs (AMD EPYC).", "The learned potential PET-OMat, screening and relaxations of candidate slabs, 4 runs: from 1.8 min (at most 96 atoms, 1 face) to 6.5 min (at most 200 atoms, 6 faces) on 16 vCPUs, summing to 15 min.", "r²SCAN single point, 19 runs (spin-polarised): from 26 s (56 atoms, 18 k-points) to 12 min (84 atoms, 32 k-points, cell with vacuum) on 16 vCPUs, summing to 58 min.", "r²SCAN single point, 2 runs (28 atoms, spin-polarised): 31 s (21 k-points) and 43 s (30 k-points) on 4 vCPUs (AMD EPYC).", "r²SCAN single point (140 atoms, 24 k-points, spin-polarised, cell with vacuum): 6.7 min on 32 vCPUs (Intel Xeon).", "r²SCAN relaxation in a fixed cell, 6 runs (spin-polarised, cell with vacuum): from 61 s (56 atoms, 6 k-points, 6 steps) to 4.3 min (112 atoms, 6 k-points, 6 steps) on 16 vCPUs (AMD EPYC), summing to 14 min.", "r²SCAN relaxation in a fixed cell (140 atoms, 10 k-points, spin-polarised, cell with vacuum, 6 steps): 4.9 min on 32 vCPUs (AMD EPYC).", "r²SCAN single point with band energies, 3 runs (spin-polarised, cell with vacuum): from 3.5 min (84 atoms, 6 k-points, bands at 17 k-points) to 11 min (140 atoms, 24 k-points, bands at 10 k-points) on 16 vCPUs (AMD EPYC), summing to 20 min.", "r²SCAN single point with band energies (28 atoms, 16 k-points, bands at 1 k-point, spin-polarised): 19 s on 4 vCPUs (AMD EPYC).", "HSE06 single point with band energies (28 atoms, 16 k-points, bands at 2 k-points, spin-polarised): 83 s on 16 vCPUs (AMD EPYC).", "HSE06 single point, 3 runs (spin-polarised, cell with vacuum): from 3.0 min (56 atoms, 2 k-points) to 9.2 min (84 atoms, 3 k-points) on 16 vCPUs, summing to 18 min.", "Together these used 40 vCPU-hours.", "These runs were for 5 cuts of its faces together."]}}